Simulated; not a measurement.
{"formula": "Ta5Co", "space_group": "Cmmm", "property": "relaxed structure and formation energy", "method": {"name": "r²SCAN", "program": "dft", "known_error": "On magnetic metals in our tests, it missed measured formation enthalpies by 0.08 eV per atom and volumes by 2% on average. Its competing phases and elements may have used any of our builds. Put on one zero, their energies agreed within 0.13 meV per atom in nine of ten, but about one magnetic run in fifty ended in another state."}, "notes": ["A learned potential took the relaxation's first steps, and DFT finished it. No distortion of lower symmetry was looked for, except any that an order of spins or orbitals brings, so the crystal may be unstable against one.", "The values with spin–orbit coupling rest on a further run, with no atom moved and the spins started along c. All the others leave it out.", "The hull is built from a list of measured and predicted phases of these elements, in the same method. Most of those were relaxed by a learned potential and then loosely by DFT, which in a few left the potential's cell as it was.", "In our tests the cohesive energies of 22 transition metals missed by 0.4 eV per atom on average, and a compound carries its elements' errors in proportion.", "The states at the Fermi level are averaged over about 0.1 eV.", "A label such as Ta1 counts that element's sites, in the structure's order.", "The formation energy is relative to bcc Ta and ferromagnetic fcc Co (lower in r²SCAN than its usual form).", "Our list of phases has no other structure of this formula, so none was compared.", "r²SCAN puts the magnetic metals Cr, Fe and Co too low in energy beside many of their compounds, so one that has been made can seem unstable, most of all where that element is among its competing phases. In our tests, the formation energies of CoSb, Co₂P, Zr₂Co, HfCo₂, FeGe, FeSi and Cr₃Si lay about 0.1 to 0.2 eV per atom above measured ones, but those of Pt's alloys with Cr or Fe (CrPt₃, FePt, FePt₃ and Fe₃Pt) lay about as far below.", "r²SCAN can give a metal moments that are too large, or that the real one lacks, and can choose the wrong order."], "caution": "Some of these results are doubtful; see the notes after them.", "values": {"formation_energy_eV_per_atom": 0.001, "energy_above_hull_meV_per_atom": 96, "cohesive_energy_eV_per_atom": 7.42, "band_gap_eV": 0.0, "states_at_fermi_level_per_eV_per_atom": 0.91, "unenhanced_sommerfeld_coefficient_mJ_per_K2_per_mol_of_atoms": 2.15, "density_g_per_cm3": 15.82, "volume_Å3_per_atom": 16.86, "magnetic_order": "ferromagnetic", "kind_of_order_is_decided_in_this_method": true, "net_moment_μB_per_formula_unit": 0.79, "formation_energy_with_spin_orbit_eV_per_atom": -0.002, "band_gap_with_spin_orbit_eV": 0.0, "states_at_fermi_level_with_spin_orbit_per_eV_per_atom": 0.91, "dimensions_of_bonding": 3, "is_polar": false, "nearest_neighbours_Å": {"Ta–Co": 2.69, "Ta–Ta": 2.77}, "neighbours": {"Ta1": "10 Ta (4 at 2.77, 4 at 3.15 and 2 at 3.25 Å) and 4 Co at 2.83 Å", "Ta2": "2 Co at 2.69 Å and 12 Ta at 2.83 to 3.37 Å", "Ta3": "12 Ta (8 at 2.77 to 2.85 and 4 at 3.22 to 3.25 Å) and 2 Co at 3.22 Å", "Co": "12 Ta (4 at 2.69, 4 at 2.83 and 4 at 3.22 Å)"}, "shortest_distances_of_other_pairs_Å": {"Co–Co": 3.25}, "lowest_mixture_of_other_formulas": [{"formula": "Ta2Co", "space_group": "I4/mcm", "share_of_atoms": 0.5, "formation_energy_eV_per_atom": -0.18, "structure_is_from": "the Materials Project"}, {"formula": "Ta", "space_group": "P-42_1m", "share_of_atoms": 0.5, "formation_energy_eV_per_atom": -0.01, "lies_below_the_elements_reference": true, "structure_is_from": "the Materials Project"}], "energy_above_that_mixture_meV_per_atom": 96}, "structure": {"cell": {"a": 4.623, "b": 13.466, "c": 3.249}, "sites": [["Ta", "2a", 0, 0, 0], ["Ta", "4i", 0, 0.3408, 0], ["Ta", "4j", 0, 0.1668, 0.5], ["Co", "2c", 0.5, 0, 0.5]], "relaxed_in": "r²SCAN", "before_relaxation": {"source": "a calculated one from the Alexandria database", "space_group": "Cmmm", "cell": {"a": 4.632, "b": 13.387, "c": 3.28}, "sites": [["Ta", "2a", 0, 0, 0], ["Ta", "4i", 0, 0.341, 0], ["Ta", "4j", 0, 0.1664, 0.5], ["Co", "2c", 0.5, 0, 0.5]]}}, "notes_on_the_results": {"notes": ["A non-collinear magnetic order, of which none was calculated, is likely to be lower."]}, "run_times": {"relaxation_and_ground_state": ["The learned potential PET-OMat, first guess at the structure, which DFT may not use (6 atoms): 10 s on 4 vCPUs (AMD EPYC).", "r²SCAN single point, 9 runs: from 7 s (6 atoms, 320 k-points, light settings) to 37 s (6 atoms, 864 k-points, spin-polarised) on 4 vCPUs (Intel Xeon), summing to 2.7 min.", "r²SCAN single point, 6 runs (spin-polarised): from 11 s (12 atoms, 168 k-points, light settings) to 87 s (24 atoms, 216 k-points) on 16 vCPUs (Intel Xeon), summing to 2.9 min.", "r²SCAN relaxation, 5 runs (spin-polarised): from 13 s (6 atoms, 384 k-points, 8 steps) to 2.0 min (24 atoms, 216 k-points, 5 steps) on 16 vCPUs, summing to 3.7 min.", "r²SCAN single point with band energies (6 atoms, 864 k-points, bands at 358 k-points, spin-polarised): 21 s on 16 vCPUs (Intel Xeon).", "r²SCAN single point with density of states (6 atoms, 243 k-points, 1,944-point k-mesh for the density of states, spin-polarised): 13 s on 16 vCPUs (Intel Xeon).", "r²SCAN+SOC single point with density of states (6 atoms, 243 k-points, 1,944-point k-mesh for the density of states): 34 s on 16 vCPUs (Intel Xeon).", "Together these used 2.2 vCPU-hours."]}}